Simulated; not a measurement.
{"formula": "Y3RuO6", "space_group": "R-3", "property": "electronic permittivity and Born charges", "method": {"name": "HSE06 perturbation theory, with the ions held, on the structure from r²SCAN, in its magnetic order", "program": "dft", "known_error": "In our tests of HSE06 on 15 magnetic insulators, beside four in which it gave no value or didn't finish, the electronic permittivity was typically 6% from the measured one, and no crystal's mean error was much over 10%, except in two compounds of Eu, whose values were 20 and 51% too high, but no tested crystal had a moment on a 4d or 5d metal."}, "notes": ["The indices and the reflectance, at normal incidence, hold well below the gap and above the vibrations, and the polarisability is by Clausius and Mossotti's relation. A single permittivity is a mean over directions, and the single index and the reflectance follow from the mean electronic permittivity. The principal indices are listed lowest first, and the birefringence is their spread.", "Tensors have x along a and y in the plane of a and b, and a Born tensor is that of the atom at its site's listed position, with a row for each direction of the field. An element's sites are numbered in the structure's order.", "The structure's stability wasn't tested in HSE06.", "The remaining notes are on the crystal's structure and ground state.", "r²SCAN can choose the wrong magnetic order, or give one to a crystal that really has none."], "caution": "Some of these results are doubtful; see the notes after them.", "structure": {"cell": {"a": 9.752, "c": 9.482}, "sites": [["Y", "18f", 0.0478, 0.2676, 0.1671], ["Ru", "3a", 0, 0, 0], ["Ru", "3b", 0, 0, 0.5], ["O", "18f", 0.032, 0.209, 0.9034], ["O", "18f", 0.0433, 0.2003, 0.3961]], "relaxed_in": "r²SCAN", "starting_structure": "a calculated one from the Alexandria database"}, "values": {"electronic_permittivity": 4.61, "refractive_index": 2.15, "principal_refractive_indices": [2.048, 2.195, 2.195], "birefringence": 0.148, "reflectance_below_the_gap": 0.133, "electronic_polarisability_Å3_per_formula_unit": 17.0, "electronic_permittivity_tensor": [[4.82, 0, 0], [0, 4.82, 0], [0, 0, 4.19]], "born_charges_e": [{"site": "Y", "mean": 3.96, "tensor": [[3.84, -0.16, -0.38], [-0.19, 4.23, 0.23], [-0.52, 0.48, 3.8]]}, {"site": "Ru1", "mean": 0.12, "tensor": [[0.56, 0.06, 0], [-0.06, 0.56, 0], [0, 0, -0.75]]}, {"site": "Ru2", "mean": 4.56, "tensor": [[5.37, -0.09, 0], [0.09, 5.37, 0], [0, 0, 2.92]]}, {"site": "O1", "mean": -2.26, "tensor": [[-2.12, 0.23, -0.27], [0.29, -2.9, 0.5], [-0.3, 0.54, -1.76]]}, {"site": "O2", "mean": -2.48, "tensor": [[-2.07, 0.44, -0.26], [0.41, -2.96, 0.72], [-0.21, 0.78, -2.4]]}]}, "ground_state": {"method": "r²SCAN", "program": "dft", "energy_above_hull_meV_per_atom": 61, "magnetic_order": "ferromagnetic", "kind_of_order_is_decided_in_this_method": false}, "notes_on_the_results": {"notes": ["Where the gap without exact exchange is narrow or closed, as it is here, HSE06's electronic permittivity can be far off.", "The remaining notes are on the crystal's structure and ground state.", "The magnetic order is undecided, since the lowest states are too close to rank with confidence.", "The gap depends on the order: in r²SCAN and on the same k-points, another state, with opposed spins and no net moment, has a gap that is 0.08 eV wider.", "Without a U, the gap in r²SCAN of a compound with moments on an open d shell can be several times too narrow.", "The ground state leaves out spin–orbit coupling, which is strong on Ru, and can change or remove the moments, and with them the order and any gap."]}, "run_times": {"this_property": ["HSE06 single point (20 atoms, 54 k-points, spin-polarised): 42 s on 16 vCPUs (AMD EPYC).", "HSE06 DFPT permittivity and Born charges with their ground state (20 atoms, 54 k-points, further k-points of its own for the field's response, spin-polarised): 6.7 min on 32 vCPUs (AMD EPYC).", "Together these used 3.7 vCPU-hours."]}}